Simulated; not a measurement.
{"formula": "Nb3MoRu2", "space_group": "Cmmm", "property": "Mössbauer parameters", "of": {"nucleus": "99Ru"}, "method": {"name": "r²SCAN", "program": "dft", "known_error": "In our tests its isomer shifts missed 11 measured ones by 0.06 mm/s on average, of a range of 1.9."}, "notes": ["The parameters are for atoms at rest. Velocities are for the γ ray of 89.4 keV. The coupling is eQVzz, for the excited level's tabulated quadrupole moment Q of +231 mb (Stone, IAEA, INDC(NDS)-0833, 2021).", "The isomer shift is against Ru metal, from the density at the nucleus by a straight line that is fitted to the measured shifts of 11 sites. Four of those are complex ions, which we calculated in salts of our own choice. We haven't compared this nucleus's calculated couplings with measured ones."], "structure": {"cell": {"a": 4.481, "b": 13.487, "c": 3.184}, "sites": [["Nb", "2a", 0, 0, 0], ["Nb", "4i", 0, 0.3361, 0], ["Mo", "2c", 0.5, 0, 0.5], ["Ru", "4j", 0, 0.1696, 0.5]], "relaxed_in": "r²SCAN", "starting_structure": "a calculated one from the Alexandria database"}, "values": {"sites": {"Ru": {"isomer_shift_mm_per_s": 0.02, "quadrupole_coupling_mm_per_s": 0.33, "Vzz_1e21_V_per_m2": 4.26, "asymmetry": 0.07, "Vzz_axis": "along c"}}}, "ground_state": {"method": "r²SCAN", "program": "dft", "energy_above_hull_meV_per_atom": 15, "magnetic_order": "none"}, "notes_on_the_results": {"notes": ["By Löwdin's projections, Ru's d orbitals hold 7.29 electrons, and dxy + dx²−y² − (dxz + dyz)/2 − dz² is +0.02, with z along the axis of Vzz. These counts move charge from anions to cations, so they compare only between sites with like neighbours, and to about 0.03 electron. A positive imbalance makes Vzz more positive, but uneven p orbitals, which aren't counted, often outweigh it."]}, "run_times": {"this_property": ["r²SCAN single point with electric field gradients (6 atoms, 3,888 k-points): 17 s on 16 vCPUs (AMD EPYC).", "r²SCAN single point with electric field gradients (6 atoms, 1,920 k-points): 26 s on 4 vCPUs (AMD EPYC).", "r²SCAN single point (6 atoms, 936 k-points): 20 s on 4 vCPUs (AMD EPYC).", "Together these used 7.6 vCPU-minutes."]}}